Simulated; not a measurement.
{"formula": "ZrMn2Al5", "space_group": "I4/mmm", "property": "orbital make-up of the electronic states", "method": {"name": "r²SCAN, with Löwdin's projections of the states", "program": "our DFT code", "known_error": "In our tests on 61 crystals, our DFT code and VASP agreed within 0.05 eV on a centre and 1 point on a share nine times in ten, but another choice of orbitals often changes a share by 10 to 60% of itself, and typically moves a centre by 0.1 eV, or by 0.3 for an early metal's d and 0.7 for a metal's p."}, "notes": ["Our DFT code projects the states on free atoms' orbitals, made orthogonal by Löwdin's method, and our own script averages over energy, so counts and shares are approximate.", "A shell's centre is the mean energy of the middle 80% of its filled states, over all its element's atoms, and its marks are the means around their 10% and 90% points. Its count includes its share of the bonds, so a formally empty shell has one too.", "Energies are from the Fermi level, and states are counted down to −12 eV, or −17 for Zr 4d and Al 3p. A shell may have gaps between its marks, so its centre is a mean and needn't be a level. Weight in a distant band can pull a mark far out, and the centre too.", "Densities of states are of both spins, and are converged to about 5%, except beside narrow peaks and in dips. Those at the Fermi level are averaged over about 0.1 eV, so beside a steep edge they take in its tail.", "The rest of the states lies in shells that aren't named, such as most elements' outer s, or in no orbital, as between the atoms. Most metals' empty p shells aren't projected on, so their neighbours' counts and shares take in part of that weight.", "The remaining notes are on the crystal's structure and ground state.", "r²SCAN can give a metal moments that are too large, or that the real one lacks, and can choose the wrong order."], "structure": {"cell": {"a": 3.973, "c": 15.551}, "sites": [["Zr", "2a", 0, 0, 0], ["Mn", "4e", 0, 0, 0.2428], ["Al", "2b", 0, 0, 0.5], ["Al", "8g", 0, 0.5, 0.1385]], "relaxed_in": "r²SCAN", "starting_structure": "a calculated one from the Open Quantum Materials Database"}, "values": {"filled_shells": {"Zr 4d": {"electrons_per_atom": 3.6, "centre_eV": -2.34, "lower_mark_eV": -5.6, "upper_mark_eV": -0.5}, "Mn 3d": {"electrons_per_atom": 5.9, "centre_eV": -2.42, "lower_mark_eV": -4.3, "upper_mark_eV": -0.8}, "Al 3p": {"electrons_per_atom": 2.2, "centre_eV": -3.7, "lower_mark_eV": -7.6, "upper_mark_eV": -1.1}}, "states_at_the_fermi_level_per_eV_per_atom": 0.32, "mean_states_per_eV_per_atom_in_ranges_from_the_fermi_level": {"−1.5 to 0 eV": 0.5, "−0.3 to 0 eV": 0.32, "0 to 0.3 eV": 0.31, "0 to 1.5 eV": 0.45}, "shares_at_the_fermi_level_percent": {"Mn 3d": 53, "Al 3p": 22, "Zr 4d": 16, "the rest": 9}, "states_at_the_fermi_level_per_eV_per_atom_of_its_element": {"Zr 4d": 0.4, "Mn 3d": 0.68, "Al 3p": 0.11}}, "ground_state": {"method": "r²SCAN", "program": "our DFT code", "energy_above_hull_meV_per_atom": 0, "magnetic_order": "ferromagnetic"}, "notes_on_the_results": {"notes": ["Within 1.5 eV of the Fermi level the density of states, per eV and atom and averaged over about 0.1 eV, is highest (0.69) at the upper end of that range. Within 1.5 eV of the Fermi level it is lowest (0.28) at +0.75 eV."]}, "run_times": {"this_property": ["Our DFT code, r²SCAN single point with density of states (8 atoms, 9×9×9 k-mesh, 17×17×17 k-mesh for the density of states, spin-polarised): 42 s on 16 vCPUs (AMD EPYC)."]}}